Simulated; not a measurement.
{"subject": "Diffusion of one Mo adatom on W(110) with Al in a quarter of its top layer", "series": ["Adatoms on W(110) with Al in a quarter of its top layer, in which the adatom changes", "Mo adatoms on W(110), with a solute in a quarter of its top layer, in which the solute changes"], "substrate": "The cell has Al₄W₆₀ and one adatom, in 10.95 × 10.95 Å at 109°, and is 22.2 Å high. It was cut from the bcc crystal (a = 3.162 Å in r²SCAN+rVV10), with close-packed rows along x, and its lowest 32 atoms are held. The added element's arrangement is a chosen model, p(2×2), and wasn't compared with others, such as mixed, clustered or misfitted ones. The clean slab was relaxed in each semilocal method, also from one random shake, which found nothing lower by over 0.02 eV. No other reconstruction was tried, whatever the real face does.", "method": {"r²SCAN+rVV10": "Plane-wave PAW in the DFT code, with a cutoff of 450 eV (the middle of a smooth one), 3 × 3 k-points centred on Γ, Gaussian smearing of 0.15 eV extrapolated to zero, and a dipole correction. Spin is collinear, with a free moment. Each site and saddle is converged to 0.03 eV/Å on DFT's own forces, and each saddle's DFT curvature along its path is negative or nearly zero, unless a doubt says otherwise. Forces had an SCF tolerance of 1e-6 eV an atom, which is looser than the default. Each energy had the default, and the program's search for lower electronic states.", "PBEsol": "Converged in the same way at its own lattice constant (-0.2%), with a cutoff of 420 eV. Its points began at r²SCAN+rVV10's, and it had no search of its own for other sites or paths.", "RPBE": "Converged in the same way at its own lattice constant (+1.1%), with a cutoff of 420 eV. Its points began at r²SCAN+rVV10's, and it had no search of its own for other sites or paths.", "search": "The learned potential PET-MAD-S v1.6.0 and then PET-OMat-S v1.0.0, corrected to this case's 22 r²SCAN+rVV10 points, proposed the structures. From 14 unlike places it found 2 sites and traced 4 paths between sites, and 3 exchanges with one surface atom, of which DFT followed the lowest if it came within about 0.6 eV of the hops. Every energy here is DFT's, but which sites a saddle joins, and the stability of each point in other directions, rest on that corrected potential. An exchange that DFT didn't follow can still end far below the adatom's lowest site.", "left_out": "The energies have no zero-point or thermal part, and no spin–orbit coupling. The cell is neutral, and the surface has no defects but those named."}, "known_errors": ["No measurement on a strained, capped, alloyed or partly covered metal was compared. Against 87 measured barriers on flat faces, mostly of metals, r²SCAN+rVV10's median error is 26% (0.08 eV), more often too high than too low, which misses our mark of 20%. Between cases that share an adatom or a substrate and differ by over 0.1 eV, it has the right order in 169 of 186 pairs, with a mean error of 47% of the mean difference. The measurements have errors too, and those of different laboratories sometimes differ severalfold. On the 67 that all three have, the median errors are 25% in r²SCAN+rVV10, 26% in PBEsol and 19% in RPBE.", "Against 26 measured adsorption energies of metal atoms, nearly all on metals, r²SCAN+rVV10's median error is 26% (0.53 eV; always guessing the measured median gives 15%), and it binds too strongly in 21. That misses our mark of 10%.", "A harder search from other starts, begun on another potential, was made for 24 random cases of this sort. It changed none of 31 barriers by over 0.03 eV, and 2 more had a value in only one of the searches. Rearranged structures are only met by chance, and it met one over 0.1 eV below the usual search's lowest in 1 of those cases. In one its lowest site was 1.6 eV (20%) higher.", "In 15 random cases on flat metals, two more layers with a finer k-mesh and more vacuum changed barriers by a mean of 0.01 eV (2% of their mean size) and at most 0.03 eV, and adsorption energies by a mean of 0.04 eV (1% or less of their mean size) and at most 0.14 eV. In 1 case the larger cell gave no barrier. In one more the two cells' lowest sites were unlike structures, 2.8 eV apart.", "In 11 random cases on flat metals, a wider cell changed barriers by a mean of 0.01 eV (3% of their mean size) and at most 0.07 eV, and adsorption energies by a mean of 0.04 eV (1% of their mean size) and at most 0.11 eV. In one more the two cells' lowest sites were unlike structures, 1.1 eV apart."], "meanings": "An adsorption energy is from the clean slab and the free atom, and is negative where the atom binds. A barrier for hopping is the highest saddle on the lowest route that was found from the adatom's lowest site to a copy of it, less that site's energy. A structure counts as rearranged, and not as a site, if an atom of the slab has left its place, or if the adatom lies over 2 Å below where it would touch the slab from above (by covalent radii).", "energies_eV": {"barrier for hopping, in the easiest direction": {"r²SCAN+rVV10": 1.507, "PBEsol": 1.606, "RPBE": 1.502}, "adsorption energy": {"r²SCAN+rVV10": -4.892, "PBEsol": -5.961, "RPBE": -4.763}}, "agreement_between_methods": ["The barrier for hopping spans 0.104 eV among these 3 methods, or 7% of their mean size.", "The adsorption energy spans 1.198 eV among these 3 methods, or 23% of their mean size.", "They agree on the sign of each energy that more than one of them gives."], "rates_per_second": {"about": "At 25, 100, 250 and 400 °C, for crossing one copy of that saddle from the site that its barrier counts from, by transition-state theory with no tunnelling or recrossing. Every method takes r²SCAN+rVV10's prefactors, which treat the adatom alone, on a held slab, as a quantum harmonic oscillator. The prefactors haven't been checked against measurements, and an error of 0.1 eV in a barrier changes a rate 49-fold at 25 °C and 5.6-fold at 400 °C.", "hopping, in the easiest direction": {"prefactor": "4.2e12, 4.2e12, 4.1e12, 4.1e12 (from vibrations of 2.6, 4.0 and 7.4 THz at the site, and 3.6 and 5.3 THz across the saddle)", "r²SCAN+rVV10": "1.4e-13, 1.8e-8, 1.2e-2, 2.1e1", "PBEsol": "3.0e-15, 8.5e-10, 1.4e-3, 3.9e0", "RPBE": "1.7e-13, 2.2e-8, 1.4e-2, 2.3e1", "fastest_over_slowest": "57, 25, 10, 6"}}, "routes_in_r²SCAN+rVV10": {"barrier for hopping, in the easiest direction": "Routes of this height span the whole plane. On the corrected potential one of them has 2 moves, of 3.0 and 2.4 Å, and advances by (-1.8, 5.2) Å."}, "sites_and_saddles_in_r²SCAN+rVV10": {"lowest site": {"place": "0.3 Å from a long bridge (the lattice's own site)", "nearest_neighbours_A": "2 W at 2.45, 1 W at 2.64", "height_over_the_clean_slab's_outermost_atom_A": 1.62, "most_displaced_atom_of_the_slab": "Al, by 0.10 Å", "adatom's_Bader_charge_e": -0.25, "adatom's_Hirshfeld_moment_muB": 0.0, "change_in_the_work_function_eV": -0.51, "atoms_around_the_adatom_A": "Mo 0.00 0.00 0.00; W 1.19 1.14 -1.81; W -0.68 -1.50 -1.81; W -1.59 1.12 -1.78; Al 2.05 -1.45 -1.52; W 0.29 -0.21 -3.98; Al 0.25 3.72 -1.63; Al -3.43 -1.48 -1.63"}, "saddle of the hop": {"energy_over_the_lowest_site_eV": 1.507, "place": "a short bridge", "nearest_neighbours_A": "1 W at 2.34", "height_over_the_clean_slab's_outermost_atom_A": 1.73, "most_displaced_atom_of_the_slab": "Al, by 0.28 Å", "adatom's_Bader_charge_e": -0.36, "adatom's_Hirshfeld_moment_muB": 1.96, "cell's_moment_muB": 2.14, "change_in_the_work_function_eV": -0.51, "adatom's_rough_share_of_the_motion_along_the_path": 0.91, "atoms_around_the_adatom_A": "Mo 0.00 0.00 0.00; W -1.37 0.09 -1.90; Al 1.52 0.13 -1.98; W -0.44 -2.44 -1.92; W 0.49 2.65 -1.88; W 2.29 -2.47 -1.92; W -2.27 2.70 -1.95"}, "other site 1": {"energy_over_the_lowest_site_eV": 0.416, "place": "a long bridge (the lattice's own site)", "nearest_neighbours_A": "1 W at 2.43, 1 Al at 2.51, 2 W at 2.62", "height_over_the_clean_slab's_outermost_atom_A": 1.46, "most_displaced_atom_of_the_slab": "Al, by 0.31 Å", "adatom's_Bader_charge_e": -0.61, "adatom's_Hirshfeld_moment_muB": 0.0, "change_in_the_work_function_eV": -0.43, "atoms_around_the_adatom_A": "Mo 0.00 0.00 0.00; W -1.00 -1.42 -1.69; Al 1.11 1.57 -1.62; W -1.67 1.26 -1.57; W 1.74 -1.16 -1.57; W 0.04 0.05 -3.83"}}, "clean_surface": {"work_function_eV": {"r²SCAN+rVV10": 4.83, "PBEsol": 4.8, "RPBE": 4.56}, "top_layer's_d_band_centre_from_the_Fermi_level_eV": {"r²SCAN+rVV10": {"W": 0.07}}}, "free_atom": {"moment_muB": {"r²SCAN+rVV10": 6.0, "PBEsol": 6.0, "RPBE": 6.0}}, "run_times": ["r²SCAN+rVV10 relaxation of a bulk metal in the DFT code (1 atoms): 9 s on 8 vCPUs (AMD EPYC).", "r²SCAN+rVV10 relaxation of a clean slab (64 atoms): 420 s on 16 vCPUs (AMD EPYC).", "search for sites and paths on the learned potential PET-MAD-S v1.6.0 (65 atoms): 450 s on 8 vCPUs (AMD EPYC).", "r²SCAN+rVV10 single points that steer the search in the DFT code, 7 runs (65 atoms): 131 to 331 s each on 16 vCPUs (AMD EPYC, Intel Xeon).", "search for sites and paths on the learned potential PET-OMat-S v1.0.0, corrected to the DFT points so far, 2 runs (65 atoms): 194 to 231 s each on 8 vCPUs (Intel Xeon).", "r²SCAN+rVV10 points that settle a minimum, and its search for lower states, in the DFT code, 2 runs (65 atoms): 472 to 1,334 s each on 16 vCPUs (AMD EPYC, Intel Xeon).", "r²SCAN+rVV10 points that settle a saddle, and its search for lower states, in the DFT code (65 atoms): 829 s on 16 vCPUs (AMD EPYC).", "r²SCAN+rVV10 single point of a clean slab, with the search for lower states, in the DFT code (64 atoms): 688 s on 16 vCPUs (Intel Xeon).", "r²SCAN+rVV10 states of a free atom in the DFT code (1 atoms): 25 s on 8 vCPUs (AMD EPYC).", "r²SCAN+rVV10 single points for the adatom's vibrations in the DFT code, 2 runs (65 atoms): 344 to 558 s each on 16 vCPUs (AMD EPYC, Intel Xeon 6975P-C).", "PBEsol relaxation of a bulk metal in the DFT code (1 atoms): 8 s on 8 vCPUs (AMD EPYC).", "PBEsol relaxation of a clean slab, 2 runs (64 atoms): 23 to 353 s each on 16 vCPUs (AMD EPYC, Intel Xeon).", "PBEsol single point of a clean slab, with the search for lower states, in the DFT code (64 atoms): 260 s on 16 vCPUs (Intel Xeon).", "PBEsol states of a free atom in the DFT code (1 atoms): 10 s on 8 vCPUs (AMD EPYC).", "PBEsol points that settle a minimum, and its search for lower states, in the DFT code (65 atoms): 309 s on 16 vCPUs (Intel Xeon).", "PBEsol points that settle a saddle, and its search for lower states, in the DFT code (65 atoms): 1,009 s on 16 vCPUs (Intel Xeon).", "RPBE relaxation of a bulk metal in the DFT code (1 atoms): 7 s on 8 vCPUs (AMD EPYC).", "RPBE relaxation of a clean slab, 2 runs (64 atoms): 19 to 207 s each on 16 vCPUs (AMD EPYC).", "RPBE single point of a clean slab, with the search for lower states, in the DFT code (64 atoms): 203 s on 16 vCPUs (AMD EPYC).", "RPBE states of a free atom in the DFT code (1 atoms): 9 s on 8 vCPUs (AMD EPYC).", "RPBE points that settle a minimum, and its search for lower states, in the DFT code (65 atoms): 289 s on 16 vCPUs (AMD EPYC).", "RPBE points that settle a saddle, and its search for lower states, in the DFT code (65 atoms): 520 s on 16 vCPUs (AMD EPYC)."]}